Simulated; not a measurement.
{"formula": "CuPO3F·2H2O", "space_group": "P2_1/c", "property": "magnetic ground state among collinear orders", "method": {"name": "r²SCAN+rVV10", "program": "dft", "known_error": "On insulators without a U in our tests, it told rightly whether a magnet has a net moment or is an antiferromagnet in 124 of 135, missed measured ordered moments by 0.4 μB on average, and gave an order to 9 of 22 that really have none. Its competing phases and elements may have used one too. Put on one zero, their energies agreed within 0.13 meV per atom in nine of ten, but about one magnetic run in fifty ended in another state."}, "notes": ["The moments are spins alone, and a site's is that within a sphere whose radius is about 0.4 of its atom's shortest bond.", "A label such as O1 counts that element's sites, in the structure's order.", "Without a U, the gap in r²SCAN+rVV10 of a compound with moments on an open d shell can be several times too narrow."], "caution": "Some of these results are doubtful; see the notes after them.", "structure": {"cell": {"a": 7.516, "b": 7.676, "c": 9.07, "beta": 113.58}, "sites": [["Cu", "4e", 0.1152, 0.1861, 0.0526], ["H", "4e", 0.3088, 0.7381, 0.0249], ["H", "4e", 0.4108, -0.0093, 0.1146], ["H", "4e", 0.4423, 0.1705, 0.04], ["H", "4e", 0.497, 0.719, 0.1849], ["P", "4e", 0.0466, 0.5053, 0.817], ["O", "4e", 0.0779, 0.52, 0.6614], ["O", "4e", 0.0802, 0.6774, 0.9066], ["O", "4e", 0.1593, 0.1451, 0.4175], ["O", "4e", 0.3909, 0.1197, 0.1155], ["O", "4e", 0.4396, 0.7136, 0.5854], ["F", "4e", 0.1763, 0.5322, 0.2365]], "relaxed_in": "r²SCAN+rVV10", "starting_structure": "a measured one from the Crystallography Open Database"}, "values": {"magnetic_order": "antiferromagnetic", "kind_of_order_is_decided_in_this_method": true, "net_moment_μB_per_formula_unit": 0.0, "site_moments_μB": {"Cu": [0.72, -0.72], "O1": [0.06, -0.06], "O2": [0.03, -0.03], "O3": [0.05, -0.05]}, "list_of_orders": [{"order": "the ground state's order (spins opposed in all of the Cu–Cu pairs at 3.28 Å, none at 4.64 Å, all at 6.67 Å and all at 6.85 Å)", "energy_meV_per_magnetic_atom": -4.0}, {"order": "spins opposed in all of the Cu–Cu pairs at 3.28 Å, none at 4.64 Å, none at 6.67 Å and none at 6.85 Å", "energy_meV_per_magnetic_atom": -4.0}, {"order": "spins opposed in none of the Cu–Cu pairs at 3.28 Å, half at 4.64 Å, half at 6.67 Å and none at 6.85 Å", "energy_meV_per_magnetic_atom": -2.8}, {"order": "spins opposed in none of the Cu–Cu pairs at 3.28 Å, half at 4.64 Å, half at 6.67 Å and all at 6.85 Å", "energy_meV_per_magnetic_atom": -2.8}, {"order": "parallel spins", "energy_meV_per_magnetic_atom": 0}]}, "ground_state": {"method": "r²SCAN+rVV10", "program": "dft", "energy_above_hull_meV_per_atom": 0}, "notes_on_the_results": {"notes": ["By their coarse meshes of k-points, the list's energies can be several meV off.", "Spins are opposed in all of the Cu–Cu pairs at 3.28 Å and in none at 4.64 Å. The spins form alternating (100) layers, 1.6 to 5.3 Å apart.", "This is the lowest state found from 15 collinear starts. The list's distances and energies, per Cu, are from rougher runs with fewer k-points, on the structure relaxed from parallel spins. With the two compared states relaxed and with the full k-points, this state lies 4.2 meV per Cu below parallel spins. The list leaves out further states, from −1.7 up."]}}